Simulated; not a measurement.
{"step": "COH* → OH* + C*", "face": "RhAl(110)", "about": "Part of a network of reactions for the thermal atomic layer deposition of RhAl on itself. The slab was cut from the crystal at rev-vdW-DF2's lattice (a = 2.990 Å), and is 6.4 Å thick, with its lowest 50% of atoms held and Al and Rh outermost. In rev-vdW-DF2 it had the lowest surface energy of 8 endings of 5 low-index faces that aren't polar, each in its smallest cell, at chemical potentials midway between those of the film's equilibria with its two neighbouring solids. In rev-vdW-DF2's tests of this slab with Cl, CO and an adatom, a finer k-mesh than the energies' moved an energy of adsorption by up to 0.04 eV (2.3%), a wider cell (where the site was the same) by 0.009 eV (0.5%), and more held layers by 0.06 eV (3.7%), where the percentages are of those energies' mean size.", "method": "Plane-wave PAW DFT in our DFT code. rev-vdW-DF2 made the structures and vibrations, from starts that learned potentials proposed, and r²SCAN+rVV10, optB88-vdW and RPBE are single points on those structures. optB88-vdW is close kin to rev-vdW-DF2, so their agreement shows little, and RPBE has no dispersion, so it binds large fragments too weakly. A star marks what is adsorbed. Each fragment is alone in its cell on a clean face, where a film that grows is crowded and rough. Energies are electronic, with no zero-point energy unless they say so. The slab is Al32Rh32, with its lowest 32 atoms held, in a cell of 1.01 nm² by 22.5 Å, with a dipole correction. Its k-mesh is 2×2 shifted for structures and 3×3 for energies, which are extrapolated from a Gaussian smearing of 0.2 eV. Each energy had a search for lower electronic states. rev-vdW-DF2's also tested for a magnet, and the other methods have spin only where it found one. Wavenumbers are with the slab held still, so by the reduced mass the stretch of a bond to one of its atoms is too low, by up to about half where that atom is much the lighter. Reactants and products are each at their lowest found, and apart, from runs that aren't among those timed here. Atoms count as bonded within 1.22 times the sum of their covalent radii plus 0.1 Å, and hollows of different stacking aren't told apart.", "search": "The learned potential PET-MAD began 18 scans and 40 guesses with the bonds half made, and refined the lowest, which it also tried at 24 other places. Another learned potential climbed from 32 copies of the lowest tops. DFT tried 1 of the lowest paths, and a lower one may exist. Moves between sites and conformers are taken to be faster than the step. One calculator jumped between all these structures, which is the likely cause of any warning on its trajectory's energy.", "known_errors": ["Against 15 barriers of small molecules on Ru, Rh, Ir and NiAl, derived from measurements (three are those of functionals that match molecular beams, one of them RPBE), the mean absolute error was 0.41 eV (46% of the mean size) in rev-vdW-DF2, 0.50 (55%) in r²SCAN+rVV10, 0.35 (39%) in optB88-vdW and 0.16 (18%) in RPBE. On average rev-vdW-DF2 put the 7 from the gas 0.56 eV (77%) too low, the 5 splittings on the surface 0.29 eV (31%) too low and the 3 recombinations 0.28 eV (22%) too high. In rev-vdW-DF2, 29 differences between them of over 0.2 eV (0.87 on average) were 58% off, and 86% had the right sign. So rev-vdW-DF2 missed our pass mark (0.2 eV and 25%, with differences under 50% off and 85% right in sign). RPBE met it. Trends between faces are barely tested. No measured case had a halogen, a precursor or a large ligand, or was on Mo or a silicide.", "A random 162 steps were searched again on PET-MAD alone, about three times as hard and from another seed. In rev-vdW-DF2 its top was over 0.1 eV lower (about 14% of a typical barrier) in 24, and that much higher in 11. Only 10 of the lower ones were converged saddles that lead to the products, and those were at most 0.5 eV lower.", "As a test of the program alone, VASP made r²SCAN+rVV10 single points on the same structures for 1099 steps of smaller fragments without spin. Its barriers differed from our DFT code's by a mean 0.004 eV (0.6% of their mean size), and by at most 0.03."], "outcome": "The top is a saddle that was converged on DFT's forces, with a negative curvature along its mode. DFT relaxations from its two sides gave the structures before and after it. Those could stop at 0.05 eV/Å, so either may be a shelf and no true minimum.", "top_above_the_reactants_eV": {"rev-vdW-DF2": 0.99, "r²SCAN+rVV10": 1.07, "optB88-vdW": 0.89, "RPBE": 1.08, "range": "0.19 eV, 19% of their mean size (0.18 eV without RPBE)"}, "reaction_energy_eV": {"rev-vdW-DF2": 0.28, "r²SCAN+rVV10": 0.23, "optB88-vdW": 0.11, "RPBE": 0.71, "range": "0.60 eV, 180% of their mean size (0.17 eV without RPBE)", "signs": "agree"}, "rates": {"about": "By transition-state theory, at kT/h over the highest in free energy of the top and the two sides, with no tunnelling, diffusion or count of equivalent paths. Where two fragments meet, a constant is per site, and is to be multiplied by both coverages. The adsorbate's atoms vibrate harmonically on a rigid slab, with imaginary modes and those under 50 cm⁻¹ raised to that, which understates the entropy of what is loosely bound.", "°C": [200, 300, 400], "forward": {"rev-vdW-DF2_zero_point_change_to_the_top_eV": -0.06, "rev-vdW-DF2_prefactor_over_the_top_at_300_°C_per_s": "3.3e+12", "log10_rate_constant_per_s": {"rev-vdW-DF2": [2.6, 4.3, 5.6], "r²SCAN+rVV10": [1.7, 3.7, 5.0], "optB88-vdW": [3.6, 5.2, 6.3], "RPBE": [1.6, 3.6, 4.9], "range": [2.0, 1.6, 1.4], "range_without_RPBE": [1.9, 1.5, 1.3]}}, "backward": {"rev-vdW-DF2_zero_point_change_to_the_top_eV": -0.01, "rev-vdW-DF2_prefactor_over_the_top_at_300_°C_per_s": "5.1e+12", "log10_rate_constant_per_s": {"rev-vdW-DF2": [5.3, 6.6, 7.5], "r²SCAN+rVV10": [3.9, 5.4, 6.5], "optB88-vdW": [4.5, 5.9, 6.9], "RPBE": [8.9, 9.5, 10.0], "range": [5.0, 4.1, 3.5], "range_without_RPBE": [1.4, 1.2, 1.0]}}}, "in_rev-vdW-DF2": {"apart": {"COH*": "C to 2 Rh", "C*": "C to 2 Al and 2 Rh", "OH*": "O to 2 Al and 1 Rh"}, "along_the_path": {"before": {"eV_against_the_top_on_the_structures_mesh": -0.95, "parting_C1–O2_Å": 1.31, "bonded": "C to 2 Rh"}, "top": {"eV_against_the_top_on_the_structures_mesh": 0.0, "parting_C1–O2_Å": 1.92, "bonded": "C to 1 Al and 2 Rh; O to 1 Al"}, "after": {"eV_against_the_top_on_the_structures_mesh": -0.58, "parting_C1–O2_Å": 3.17, "bonded": "C to 2 Al and 2 Rh; O to 1 Al and 1 Rh"}}, "at_the_top": {"bonds_to_the_slab_Å": {"C1–Rh(s)": [1.9, 1.9], "C1–Al(s)": [2.36], "O2–Al(s)": [1.84]}, "own_bonds_Å": {"O2–H3": 0.98}, "bader_charge_e": -1.03, "bader_charges_e": {"C1": -0.41, "O2": -1.17, "H3": 0.56}, "work_function_eV": {"clean": 5.05, "with_it": 4.96}, "d_band_centre_of_the_bonded_atoms_when_clean_eV": -1.61, "largest_move_of_a_slab_atom_Å": 0.46, "wavenumbers_cm-1": "257i 150 205 464 508 535 650 670 3642", "structure_Å": "C1 0.00 0.00 1.16; O2 1.39 -0.90 2.14; H3 0.94 -1.60 2.65; Al(s) 1.83 -1.28 0.39; Rh(s) -0.94 -1.09 -0.08; Rh(s) 0.71 1.23 -0.09"}}, "run_times": ["a search for a fragment's poses with the learned potential PET-MAD (67 atoms): 137 s on 16 vCPUs (AMD EPYC).", "a search for a step's saddles with the learned potential PET-MAD (67 atoms): 710 s on 16 vCPUs (AMD EPYC).", "rev-vdW-DF2 search for a saddle and its ends in our DFT code, with the learned potential PET-MAD choosing the steps (67 atoms): 271 s on 16 vCPUs (AMD EPYC).", "rev-vdW-DF2 relaxation of a slab in our DFT code (64 atoms): 21 s on 16 vCPUs (AMD EPYC).", "rev-vdW-DF2 single point on a slab in our DFT code, with a search for lower electronic states, 3 runs (64 to 67 atoms): 12 to 139 s each on 16 vCPUs (AMD EPYC).", "r²SCAN+rVV10 single point on a slab in our DFT code, with a search for lower electronic states, 2 runs (64 to 67 atoms): 55 to 94 s each on 16 vCPUs (AMD EPYC).", "optB88-vdW single point on a slab in our DFT code, with a search for lower electronic states, 2 runs (64 to 67 atoms): 19 to 28 s each on 16 vCPUs (AMD EPYC).", "RPBE single point on a slab in our DFT code, with a search for lower electronic states, 2 runs (64 to 67 atoms): 16 to 65 s each on 16 vCPUs (AMD EPYC, Intel Xeon).", "searches for saddles and their ends with a learned potential, and not DFT (67 atoms): 26 s on one shared H100.", "rev-vdW-DF2 force constants of an adsorbate by finite differences in our DFT code (67 atoms): 227 s on 16 vCPUs (Intel Xeon)."]}